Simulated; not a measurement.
{"formula": "Sn3BrF5", "space_group": "P2_1/c", "property": "effective masses", "method": {"name": "r²SCAN without spin–orbit coupling or phonons, as the bare bands' conductivity masses, averaged over each edge's carriers at 300 K", "program": "The DFT code and BoltzTraP2 26.3.1", "known_error": "In our tests against HSE06 with spin–orbit coupling, r²SCAN's mean masses were 8% off for the electrons of 12 semiconductors and 13% off for the holes of nine, which were mostly too light."}, "notes": ["A carrier's mass is the harmonic mean over directions.", "The distance to the next band is the least at one k-point, among the states within 0.1 eV of the edge.", "Spin–orbit coupling on its heavy atoms can change the masses markedly.", "Coordinates of k are in the reciprocal axes of the conventional cell.", "The remaining notes are on the crystal's structure and ground state.", "The gap of a halide in r²SCAN is typically 25 to 35% too narrow, by our tests."], "structure": {"cell": {"a": 4.399, "b": 12.552, "c": 13.483, "beta": 109.01}, "sites": [["Sn", "4e", 0.0079, 0.1242, 0.1568], ["Sn", "4e", 0.4491, 0.1624, 0.8717], ["Sn", "4e", 0.5014, 0.6048, 0.8982], ["Br", "4e", 0.1424, 0.6167, 0.1238], ["F", "4e", 0.1021, 0.6219, 0.5123], ["F", "4e", 0.13, 0.163, 0.6551], ["F", "4e", 0.2838, 0.6082, 0.7273], ["F", "4e", 0.3671, 0.5053, 0.3783], ["F", "4e", 0.4181, 0.7211, 0.393]], "relaxed_in": "r²SCAN", "starting_structure": "a measured one from the Crystallography Open Database"}, "values": {"electron_mass_mₑ": 0.85, "electron_masses_by_direction_mₑ": {"at 4° from a": 0.66, "at 4° from the normal to the ab plane": 0.99, "along b": 1.0}, "electron_density_of_states_mass_mₑ": 2.5, "effective_density_of_conduction_states_at_300_K_per_cm3": 1e+20, "conduction_bottom_at": "near k = (0, 0.26, 0.22)", "distance_to_the_next_conduction_band_eV": 0.0, "hole_mass_mₑ": 2.2, "hole_masses_by_direction_mₑ": {"at 4° from the normal to the bc plane": 1.1, "along b": 4.2, "at 4° from c": 4.4}, "hole_density_of_states_mass_mₑ": 5.5, "effective_density_of_valence_states_at_300_K_per_cm3": 3.3e+20, "valence_top_at": "near k = (0.5, 0.28, 0)", "distance_to_the_next_valence_band_eV": 0.0}, "ground_state": {"method": "r²SCAN", "program": "dft", "energy_above_hull_meV_per_atom": 9, "magnetic_order": "none"}, "run_times": {"this_property": ["r²SCAN single point with band energies, 6 runs (36 atoms, 12 k-points): from 21 s (bands at 32 k-points) to 2.2 min (bands at 320 k-points) on 16 vCPUs (AMD EPYC), summing to 8.9 min.", "r²SCAN single point with band energies (36 atoms, 12 k-points, bands at 2 k-points): 31 s on 4 vCPUs (AMD EPYC).", "BoltzTraP2, band interpolation and Boltzmann transport (36 atoms, 12 bands, 733 irreducible k-points): 17 s on 4 vCPUs (Intel Xeon).", "Together these used 2.4 vCPU-hours."]}}